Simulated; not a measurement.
{"formula": "RbAgNpTe3", "space_group": "Cmcm", "property": "magnetic ground state among collinear orders", "method": {"name": "r²SCAN+rVV10", "program": "dft", "known_error": "On compounds of Ce, Yb and the actinides in our tests, it told rightly whether a magnet has a net moment or is an antiferromagnet in 29 of 41, and gave moments to 30 of 43 that have no magnetic order."}, "notes": ["The moments are spins alone, and a site's is that within a sphere whose radius is about 0.4 of its atom's shortest bond.", "The values with spin–orbit coupling rest on a further run, with no atom moved and the spins started along c. All the others leave it out. A small change in an actinide's spin doesn't show that the coupling matters little.", "A partly filled 5f shell has several states in r²SCAN, and a calculation can end in one that is up to 0.1 eV per atom above the lowest, with another gap and another ranking of the magnetic orders.", "The moments on neptunium are the spins alone, without the orbital moment, which opposes the spin and is usually as large or larger. The real moments on neptunium, and their order, may be quite different, or they may vanish.", "The fillings of the 5f orbitals in these states weren't compared, so some of the difference between them may not be a coupling of the spins.", "With moments on an open 5f shell, the gap in r²SCAN+rVV10 was typically one to two thirds of HSE06's in our tests, both without spin–orbit coupling, which may narrow them."], "caution": "Some of these results are doubtful; see the notes after them.", "structure": {"cell": {"a": 4.463, "b": 15.742, "c": 11.515}, "sites": [["Rb", "4c", 0, 0.2488, 0.25], ["Ag", "4c", 0, 0.5391, 0.25], ["Np", "4a", 0, 0, 0], ["Te", "4c", 0, 0.9319, 0.25], ["Te", "8f", 0, 0.3689, 0.5454]], "relaxed_in": "r²SCAN+rVV10", "starting_structure": "a calculated one from the Open Quantum Materials Database"}, "values": {"magnetic_order": "antiferromagnetic", "kind_of_order_is_decided_in_this_method": true, "net_moment_μB_per_formula_unit": 0.0, "site_moments_μB": {"Np": [3.35, -3.35]}, "with_spin_orbit": {"sizes_of_spin_moments_μB": {"Np": 3.17}}, "without_it_on_the_same_k_points": {"sizes_of_spin_moments_μB": {"Np": 3.35}}, "list_of_orders": [{"order": "the ground state's order (spins opposed in all of the Np–Np pairs at 4.46 Å, all at 5.80 Å and half at 8.15 Å)", "energy_meV_per_magnetic_atom": -58}, {"order": "spins opposed in all of the Np–Np pairs at 4.46 Å, half at 5.80 Å and half at 8.15 Å", "energy_meV_per_magnetic_atom": -57}, {"order": "spins opposed in none of the Np–Np pairs at 4.46 Å, none at 5.80 Å and all at 8.15 Å", "energy_meV_per_magnetic_atom": -6.8}, {"order": "spins opposed in none of the Np–Np pairs at 4.46 Å, half at 5.80 Å and all at 8.15 Å", "energy_meV_per_magnetic_atom": -0.1}, {"order": "parallel spins", "energy_meV_per_magnetic_atom": 0}]}, "ground_state": {"method": "r²SCAN+rVV10", "program": "dft", "energy_above_hull_meV_per_atom": 1}, "notes_on_the_results": {"notes": ["By their coarse meshes of k-points, the list's energies can be several meV off.", "Spins are opposed in all of the Np–Np pairs at 4.46 Å and in all at 5.76 Å. The spins form alternating (112) layers, 3.4 Å apart.", "This is the lowest state found from nine collinear starts. The list's distances and energies, per Np, are from rougher runs with fewer k-points, on the structure relaxed from parallel spins. With the two compared states relaxed and with the full k-points, this state lies 65 meV per Np below parallel spins. The list leaves out further states, from +3.3 up. In the list, the states at −6.8, −0.1 and 0 are metals.", "The ground state's band edges weren't searched for again with spin–orbit coupling, so its gap with that may be too wide."]}}